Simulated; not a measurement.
{"formula": "TeO2", "space_group": "Fdd2", "property": "point defect", "of": {"defect": "N on O's site"}, "method": {"name": "r²SCAN supercell at one k-point, searched from several starting structures in PBEsol, corrected for its size, and set against HSE06's band edges", "program": "VASP 6.6.1, with our DFT code for the band edges and the permittivity, and pydefect 0.10.1 for the correction", "known_error": "Twenty-four acceptors' levels were 0.26 eV from measured ones on average, and mostly too deep; formation energies were 0.5 eV off for Schottky and Frenkel pairs, nearly all in halides, and a like calculation of neutral oxygen vacancies was 0.8 eV off."}, "notes": ["Charges from +3 to −1 were calculated, in a supercell of 54 atoms whose images lie 10.0 Å apart. There, at one mean-value k-point, away from Γ, VASP relaxed 15 defect structures with PBEsol, and then, with r²SCAN, the best at each charge that the defect held. A relaxation stops, often at its first step in the second functional, once it is predicted to gain under 4 meV more in the first or 8 meV in the second, and that gain is counted. One that runs out of steps may have up to 50 meV left. The size correction (after Kumagai and Oba) uses a static permittivity of 5 to 28 by axis.", "The band edges are HSE06's, by our DFT code, 4.4 eV apart. Aligned by the mean electrostatic potential, HSE06's valence-band top lies 0.55 eV below r²SCAN's, and its conduction-band bottom 0.31 eV above r²SCAN's, whose gap is 3.54 eV with the supercell's settings. These values leave out spin–orbit coupling, which narrows the ground state's gap by 0.04 eV. Unless it is said below, a deep level stays put while those edges move, so its depth changes by that edge's shift.", "Only the nearest neighbours are listed, so longer bonds may be left out.", "The remaining notes are on the crystal's structure and ground state.", "The gap in r²SCAN is typically 20 to 30% too narrow, by our tests."], "caution": "Some of these results are doubtful; see the notes after them.", "values": {"stable_charges": null, "transition_levels": null, "formation_energy_with_fermi_level_at_valence_band_top_eV": null, "formation_energy_with_fermi_level_in_mid_gap_eV": null}, "structure": {"cell": {"a": 8.207, "b": 10.389, "c": 4.496}, "sites": [["Te", "8a", 0, 0, 0], ["O", "16b", 0.1015, 0.1879, 0.9641]], "relaxed_in": "r²SCAN", "starting_structure": "a calculated one from the Alexandria database"}, "ground_state": {"method": "r²SCAN", "program": "our DFT code", "energy_above_hull_meV_per_atom": 15, "magnetic_order": "none"}, "notes_on_the_results": {"notes": ["The defect's levels aren't settled, since at a charge of +3 the whole cell rearranged. Started from the same rearrangement, the perfect supercell gains nothing that matters in PBEsol, so the rearrangement is the defect's own, and reaches too far for this cell.", "The study goes on without counting those runs of the defect, so none of the numbers below is settled. That leaves no calculated state at a charge of +3, though one there may be stable. It may lie far lower, so any formation energy below may be far too high, and any charge beyond those that were calculated is a guess. As the Fermi level rises through the gap, the defect's charge goes from +2 to 0, then −1. (+2/0) lies 1.24 eV above the valence-band top and 3.16 eV below the conduction-band bottom. It takes more than one electron at once (negative U), and there the charge +1 lies 0.68 eV higher. (0/−1) lies 1.31 eV above the valence-band top and 3.09 eV below the conduction-band bottom: its hole traps itself on and around one N (one with 2 Te neighbours). That comes from the closed shell's own orbital, counted from the band edge, which avoids the self-interaction that spreads such a carrier. This level moves with that edge, so HSE06's shift is no part of its depth. In our tests a carrier that spreads this far over its neighbours came out 0.2 to 0.3 eV too deep in a cell of the usual size. A missing state could only deepen the acceptor level.", "At a charge of −1, it has 2 Te at 1.92 to 2.00 Å, where O had 2 Te at 1.89 to 2.13 Å. At a charge of +2, with one unpaired electron and 63% of the atoms' spin on one N, it has 1 O at 1.29 Å, where O had 2 Te at 1.89 to 2.13 Å (of which 2 Te are now 2.13 to 2.84 Å away), and lies 1.7 Å off the site, and one Te atom has moved 1.1 Å away from the defect's site. At a charge of 0 the defect has the trapped hole. 37% of its orbital is on one N, with 21% on one Te and 18% on one O nearby. The N's 2 bonds to Te, of 1.92 to 2.00 Å, lengthen by between 0.00 and 0.04 Å. At one O, the angle between its two bonds opens from 116° to 125°. Another bond of 2.40 Å, between one O and one Te, shortens by 0.24 Å.", "Formation energy, not settled: 2.94 eV with the Fermi level in mid-gap (1.35 eV at the valence-band top and 0.74 eV at the conduction-band bottom), under the conditions of growth that favour the defect most, with chemical potentials, counted from the elements at 0 K, of −1.03 eV for N and −1.56 eV for O, in equilibrium with N₂ gas at 1000 K and 1 bar and elemental Te.", "At a charge of 0 the defect can capture an electron from the conduction-band bottom, which frees 3.09 eV. Its luminescence isn't settled, since its levels aren't, so these numbers are only for information. The atoms then move, by 3.4 amu^½ Å in mass-weighted distance, and give 0.92 eV to phonons, so the emission peaks at 2.18 eV. Of that relaxation, 0.38 eV is the correction for the cell's size, mostly for the ions' polarisation beyond it. The motion and its forces are only those within the cell. By the forces that set off that motion, the phonons' mean energy is 56 meV, and so the Huang–Rhys factor is 16. That makes the band 0.53 eV wide at half its height in the cold, and 0.60 eV at 300 K. The two states' parabolas cross 1.3 eV up, which is the classical barrier to capture without light. Any error in HSE06's gap passes into these energies.", "At a charge of +3 at least one starting structure didn't settle, or rearranged the whole cell, and is left out.", "These further numbers aren't settled. A state at a charge of +3 isn't counted, since the whole cell rearranged. If it is counted, then by r²SCAN's own states, at +3, +2, +1, 0 and −1, without the trapped one, (+3/+2) lies 1.07 eV above the valence-band top.", "The remaining notes are on the crystal's structure and ground state.", "The crystal lies 15 meV per atom above another structure of this formula, a measured one (COD 1520934) in space group P2_12_12_1.", "Another structure of this formula, a measured one (COD 1530871) in space group P4_32_12, lies 14 meV per atom below the crystal."]}, "run_times": {"this_property": ["Our DFT code, r²SCAN single point (6 atoms, 5×5×5 k-mesh): 5 s on 4 vCPUs (AMD EPYC).", "Our DFT code, HSE06 single point with band energies (6 atoms, 75 k-points, bands at 3 k-points): 23 s on 16 vCPUs (AMD EPYC).", "Our DFT code, r²SCAN single point with band energies (6 atoms, 7×7×7 k-mesh, bands at 4 k-points): 8 s on 4 vCPUs (AMD EPYC).", "Our DFT code, r²SCAN DFPT Γ-point phonons, permittivity and Born charges with their ground state (6 atoms, 5×5×5 k-mesh, further k-points of its own for the field's response): 11 s on 16 vCPUs (AMD EPYC).", "pydefect, finite-size charge corrections, 22 runs: 2 to 3 s each on 4 vCPUs (AMD EPYC), summing to 45 s.", "Its runs, timed or not, include those on the perfect crystal, and any on an element, but not those behind its hull of competing phases."]}}